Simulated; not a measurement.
{"step": "MoH2Cp2* → MoH2(cyclo[CCHCHCHCH])(Cp)* + H*", "covered_by": "CH3*, 8 in the cell, or 4.8 a nm²", "abbreviations": {"Cp": "cyclopentadienyl, C5H5"}, "face": "tetragonal MoSi₂(112)", "about": "Part of a network of reactions for the thermal atomic layer deposition of MoSi2 on itself. The slab was cut from the crystal at rev-vdW-DF2's lattice (a = 3.215, c = 7.867 Å), and is 8.3 Å thick, with its lowest 57% of atoms held and Si outermost. In rev-vdW-DF2 it had the lowest surface energy of 19 endings of 9 low-index faces that aren't polar, each in its smallest cell, at chemical potentials midway between those of the film's equilibria with its two neighbouring solids. In rev-vdW-DF2's tests of this slab with Cl, CO and an adatom, a finer k-mesh than the energies' moved an energy of adsorption by up to 0.02 eV (1.8%), a wider cell (where the site was the same) by 0.03 eV (2.3%), and more held layers by 0.09 eV (7.4%), where the percentages are of those energies' mean size. Its outer atoms shift off their symmetric places, in patterns that lie within 0.02 eV a cell of one another. The film is taken to be this form of the crystal, though it may grow in another, or be amorphous.", "method": "Plane-wave PAW DFT in our DFT code. rev-vdW-DF2 made the structures and vibrations, from starts that learned potentials proposed, and r²SCAN+rVV10, optB88-vdW and RPBE are single points on those structures. optB88-vdW is close kin to rev-vdW-DF2, so their agreement shows little. RPBE has no dispersion, so it binds large fragments too weakly, to the slab and to each other. A star marks what is adsorbed. Energies are electronic, with no zero-point energy unless they say so. PET-MAD ran with D3 dispersion. The slab is Mo32Si80, with its lowest 64 atoms held, in a cell of 1.65 nm² by 27.5 Å, with a dipole correction. Its k-mesh is 2×2 shifted for structures and 2×2 shifted for energies, which are extrapolated from a Gaussian smearing of 0.2 eV. Each energy had a search for lower electronic states. rev-vdW-DF2's also tested for a magnet, and the other methods have spin only where it found one. In a bond or a structure the slab's atoms are marked (s) and the layer's (l), and z is from the slab's highest atom under the layer alone. Atoms count as bonded within 1.22 times the sum of their covalent radii plus 0.1 Å, and hollows of different stacking aren't told apart. Wavenumbers are with the slab held still, so by the reduced mass the stretch of a bond to one of its atoms is too low, by up to about half where that atom is much the lighter. The layer is held still too, so the stretch of a heavy atom's bond to one of its light atoms can be several times too low. The layer's copies are spectators, and whatever the equation names is added to them. Every structure has that same count, which stay whole on the slab but are arranged anew, and its energy is taken against the layer alone, as its own search arranged it, which needn't be the lowest way. What is added can squeeze the spectators into the rest of a small cell, which can cost more than on a wide face at this coverage. Only a metal atom that is added, bare or in a complex, may bond to spectators, and not if one of its ligands is their like. Any other bond to one counts as another species, and so as another step. Whether such a layer would form, or last at a process's temperature, isn't tested here. Each reactant and product is at its lowest found, in a cell of its own with the whole layer. But MoH2Cp2* was sought by landing the free molecule, so a lower form may lie behind a barrier. A path may pass through such a form, and the values still count from the given one.", "the_layer_alone_in_rev-vdW-DF2": {"copies_by_their_bonds": {"C to 1 Si": 8}}, "search": "The learned potential PET-MAD began 18 scans and 40 guesses with the bonds half made, tried tops in 144 further arrangements of the spectators, and refined the lowest. DFT tried 2 of its lowest paths, and a lower one may exist. Moves between sites, of the spectators too, are taken to be faster than the step.", "known_errors": ["Against 15 barriers of small molecules on Ru, Rh, Ir and NiAl, derived from measurements (three are those of functionals that match molecular beams, one of them RPBE), the mean absolute error was 0.41 eV (46% of the mean size) in rev-vdW-DF2, 0.50 (55%) in r²SCAN+rVV10, 0.35 (39%) in optB88-vdW and 0.16 (18%) in RPBE. On average rev-vdW-DF2 put the 7 from the gas 0.56 eV (77%) too low, the 5 splittings on the surface 0.29 eV (31%) too low and the 3 recombinations 0.28 eV (22%) too high. In rev-vdW-DF2, 29 differences between them of over 0.2 eV (0.87 on average) were 58% off, and 86% had the right sign. So rev-vdW-DF2 missed our pass mark (0.2 eV and 25%, with differences under 50% off and 85% right in sign). RPBE met it. Trends between faces are barely tested. No measured case had a halogen, a precursor or a large ligand, or was on Mo or a silicide.", "In all 26 whole reactions that were checked against tabulated enthalpies (of metal halides, carbonyls and RuO₄), all four methods put the way from the gaseous precursor to the film too far uphill, by a mean 1.6 to 1.9 eV a molecule (47% to 57% of the mean size). Their spread doesn't show this error, and how it's shared among the steps is unknown.", "That check is of clean faces. Among spectators only two values were checked, water's binding among O on Ru and CO's barrier to burning among O on Rh (with 0.44 of a layer, against the measured 0.5), and the mean absolute error was 0.18 eV (20% of the mean size) in rev-vdW-DF2, 0.33 (37%) in r²SCAN+rVV10, 0.18 (21%) in optB88-vdW and 0.27 (30%) in RPBE. These are too few for a pass.", "A lower arrangement may exist. A fragment that is no step's reactant has seldom had such a start.", "Of 161 random states and tops on covered faces, a search twice as long from another seed found one lower by over 0.1 eV for 29 (18%), by 1.12 eV at most, and only a higher one for 25. It found one for 1 of the 2 that had none.", "In 14 random cases with no spin in the narrower cells, VASP's r²SCAN+rVV10 gave the saddles' heights over their two ends within 0.008 eV of this program's on average (1.0% of their mean size), and 0.04 eV at worst."], "outcome": "The top is a saddle that was converged on DFT's forces, with a negative curvature along its mode. DFT relaxations from its two sides gave the structures before and after it. Those could stop at 0.05 eV/Å, so either may be a shelf and no true minimum.", "top_above_the_reactants_eV": {"covered": {"r²SCAN+rVV10": 1.6, "optB88-vdW": 1.67, "RPBE": 3.32}, "clean": {"rev-vdW-DF2": 1.29, "r²SCAN+rVV10": 1.29, "optB88-vdW": 1.3, "RPBE": 1.61}}, "top_above_the_free_molecule_eV": {"covered": {"r²SCAN+rVV10": 1.1, "optB88-vdW": 1.06, "RPBE": 3.61, "signs": "agree"}, "clean": {"rev-vdW-DF2": -0.05, "r²SCAN+rVV10": -0.16, "optB88-vdW": -0.1, "RPBE": 1.51}}, "rise_of_the_top_from_the_clean_face_eV": {"r²SCAN+rVV10": 1.26, "RPBE": 2.1, "signs": "agree"}, "rates": {"about": "By transition-state theory, at kT/h over the highest in free energy of the top and the two sides, with no tunnelling, diffusion or count of equivalent paths. Where two fragments meet, a constant is per site, and is to be multiplied by both coverages. The adsorbate's atoms vibrate harmonically on a rigid slab, with imaginary modes and those under 50 cm⁻¹ raised to that, which understates the entropy of what is loosely bound. They leave out the layer's own vibrations and the entropy of its arrangements. The products apart have no energy here, so no rise to them is counted.", "°C": [200, 300, 400], "forward": {"rev-vdW-DF2_zero_point_change_to_the_top_eV": -0.12, "rev-vdW-DF2_prefactor_over_the_top_at_300_°C_per_s": "3.1e+11", "log10_rate_constant_per_s": {"rev-vdW-DF2": [-3.8, -1.1, 0.8], "r²SCAN+rVV10": [-4.3, -1.5, 0.4], "optB88-vdW": [-5.1, -2.2, -0.2], "RPBE": [-22.6, -16.7, -12.5], "range": [18.8, 15.6, 13.3], "range_without_RPBE": [1.3, 1.1, 1.0]}}, "from_the_gas": {"about": "Of an ideal gas that is trapped at every collision, and then either leaves or takes this step, on 15 sites a nm². It assumes a free way to where the path begins, which may be a ready hole in the layer, so the real chance may be orders of magnitude lower.", "collisions_per_site_and_s_at_10_Pa": [5300.0, 4900.0, 4500.0], "log10_chance_per_collision_if_the_way_in_is_free": {"rev-vdW-DF2": [-16.9, -14.9, -13.4], "r²SCAN+rVV10": [-16.8, -14.8, -13.3], "optB88-vdW": [-16.4, -14.5, -13.0], "RPBE": [-43.6, -36.9, -32.1], "range": [27.2, 22.4, 19.1], "range_without_RPBE": [0.5, 0.4, 0.4]}}}, "in_rev-vdW-DF2": {"apart": {"MoH2Cp2*": "it lies clear of the slab"}, "along_the_path": {"before": {"eV_against_the_top_on_the_structures_mesh": -0.99, "parting_C6–H7_Å": 1.09, "bonded": "H to 1 Si"}, "top": {"eV_against_the_top_on_the_structures_mesh": 0.0, "parting_C6–H7_Å": 1.26, "bonded": "Mo to 1 Si; C to 1 Mo; H to 1 Mo"}, "after": {"eV_against_the_top_on_the_structures_mesh": -0.44, "parting_C6–H7_Å": 2.1, "bonded": "Mo to 1 Si; C to 1 Mo; H to 1 Mo and 1 Si"}}, "at_the_top": {"bonds_to_the_slab_Å": {"Mo1–Si(s)": [2.69], "C6–Mo(s)": [2.54], "H7–Mo(s)": [1.84]}, "own_bonds_Å": {"Mo1–C2": 2.31, "Mo1–C4": 2.29, "C2–C4": 1.42, "Mo1–C6": 2.28, "C4–C6": 1.46, "C6–H7": 1.26, "Mo1–C8": 2.27, "C6–C8": 1.46, "Mo1–C10": 2.3, "C2–C10": 1.43, "C8–C10": 1.42, "Mo1–C12": 2.31, "Mo1–C14": 2.32, "C12–C14": 1.43, "Mo1–C16": 2.33, "C14–C16": 1.42, "Mo1–C18": 2.31, "C16–C18": 1.43, "Mo1–C20": 2.3, "C12–C20": 1.43, "C18–C20": 1.43, "Mo1–H22": 1.71, "Mo1–H23": 1.71}, "bader_charge_e": -0.03, "bader_charges_e": {"Mo1": 1.21, "C2": -0.12, "C4": -0.12, "C6": -0.28, "C8": -0.12, "C10": -0.12, "C12": -0.14, "C14": -0.12, "C16": -0.1, "C18": -0.14, "C20": -0.13}, "work_function_eV": {"the_layer_alone": 4.2, "with_it": 3.1}, "wavenumbers_cm-1": "96i 39 60 68 77 104 141 161 165 304 338 352 387 393 437 470 571 577 597 604 621 629 716 789 804 810 813 826 829 831 844 852 870 888 909 913 940 955 996 1003 1023 1044 1049 1052 1057 1111 1165 1207 1240 1265 1351 1353 1357 1384 1392 1408 1411 1648 1745 1755 3104 3109 3113 3122 3123 3132 3133 3147 3153", "to_the_nearest_spectators_Å": ["H17–H(l) 2.22", "H5–H(l) 2.37", "H22–H(l) 2.42"]}}, "notes": ["MoH2Cp2* is bound differently on the clean face (Mo to 1 Si; H to 1 Si), so the two faces' values are of unlike states.", "In RPBE the reactant lies above the free molecule at this structure, so barriers and rates from that state mean little there."], "doubts": ["Some of these results are doubtful; see the notes after them."], "notes_on_the_results": {"doubts": ["In rev-vdW-DF2 1 of 4 starts of MoH2Cp2* on the clean face didn't stay as they were. The lowest of those became MoHCp2* + H*, 0.60 eV below the given state, which may be short-lived.", "The clean face's top moves an atom of the slab by 0.78 Å, so it doesn't simply lie on the face as that was cut."]}, "run_times": ["a search for a fragment's layers with the learned potential PET-MAD (208 atoms): 7,774 s on 16 vCPUs (AMD EPYC).", "anneals by molecular dynamics, and relaxations with a learned potential, and not DFT (144 atoms): 62 s on one shared H100.", "relaxations with a learned potential, and not DFT (144 atoms): 2 s on one shared H100.", "rev-vdW-DF2 relaxation of a slab in our DFT code, 2 runs (144 atoms): 224 to 299 s each on 16 vCPUs (Intel Xeon).", "rev-vdW-DF2 single point on a slab in our DFT code, with a search for lower electronic states, 4 runs (144 to 167 atoms): 41 to 392 s each on 16 vCPUs (AMD EPYC, Intel Xeon).", "a search for a fragment's poses with the learned potential PET-MAD (135 atoms): 1,533 s on 16 vCPUs (AMD EPYC).", "a search for a step's saddles with the learned potential PET-MAD, 2 runs (135 to 167 atoms): 2,318 to 4,337 s each on 16 vCPUs (AMD EPYC, Intel Xeon).", "a search for a fragment's poses among spectators with the learned potential PET-MAD (167 atoms): 1,709 s on 16 vCPUs (AMD EPYC).", "rev-vdW-DF2 search for a saddle and its ends in our DFT code, with the learned potential PET-MAD choosing the steps (167 atoms): 12,328 s on 16 vCPUs (Intel Xeon).", "r²SCAN+rVV10 single point on a slab in our DFT code, with a search for lower electronic states, 2 runs (144 to 167 atoms): 103 to 163 s each on 16 vCPUs (AMD EPYC).", "optB88-vdW single point on a slab in our DFT code, with a search for lower electronic states, 2 runs (144 to 167 atoms): 66 to 69 s each on 16 vCPUs (AMD EPYC).", "RPBE single point on a slab in our DFT code, with a search for lower electronic states, 2 runs (144 to 167 atoms): 26 to 112 s each on 16 vCPUs (AMD EPYC, Intel Xeon).", "rev-vdW-DF2 force constants of an adsorbate by finite differences in our DFT code, 4 runs (167 atoms): 587 to 3,117 s each on 16 vCPUs (AMD EPYC, Intel Xeon)."]}